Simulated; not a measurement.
{"fragment": "CHC", "formula": "C2H", "covered_by": "O*, 8 in the cell, or 7.8 a nm²", "face": "Ir(111)", "about": "Part of a network of reactions for the thermal atomic layer deposition of Ir on itself. The slab was cut from the crystal at rev-vdW-DF2's lattice (a = 3.859 Å), and is 11.1 Å thick, with its lowest 67% of atoms held. In rev-vdW-DF2's tests of this slab with Cl, CO and an adatom, a finer k-mesh than the energies' moved an energy of adsorption by up to 0.02 eV (1.0%), a wider cell (where the site was the same) by 0.05 eV (2.3%), and more held layers by 0.06 eV (2.9%), where the percentages are of those energies' mean size.", "method": "Plane-wave PAW DFT in our DFT code. rev-vdW-DF2 made the structures and vibrations, from starts that learned potentials proposed, and r²SCAN+rVV10, optB88-vdW and RPBE are single points on those structures. optB88-vdW is close kin to rev-vdW-DF2, so their agreement shows little. RPBE has no dispersion, so it binds large fragments too weakly, to the slab and to each other. A star marks what is adsorbed. Energies are electronic, with no zero-point energy unless they say so. PET-MAD ran with D3 dispersion. The slab is Ir96, with its lowest 64 atoms held, in a cell of 1.03 nm² by 27.5 Å, with a dipole correction. Its k-mesh is 2×2 shifted for structures and 3×3 shifted for energies, which are extrapolated from a Gaussian smearing of 0.2 eV. Each energy had a search for lower electronic states. rev-vdW-DF2's also tested for a magnet, and the other methods have spin only where it found one. In a bond or a structure the slab's atoms are marked (s) and the layer's (l), and z is from the slab's highest atom under the layer alone. Atoms count as bonded within 1.22 times the sum of their covalent radii plus 0.1 Å, and hollows of different stacking aren't told apart. Wavenumbers are with the slab held still, so by the reduced mass the stretch of a bond to one of its atoms is too low, by up to about half where that atom is much the lighter. The layer is held still too, so the stretch of a heavy atom's bond to one of its light atoms can be several times too low. The layer's copies are spectators, and whatever the equation names is added to them. Every structure has that same count, which stay whole on the slab but are arranged anew, and its energy is taken against the layer alone, as its own search arranged it, which needn't be the lowest way. What is added can squeeze the spectators into the rest of a small cell, which can cost more than on a wide face at this coverage. Only a metal atom that is added, bare or in a complex, may bond to spectators, and not if one of its ligands is their like. Any other bond to one counts as another species, and so as another step. Whether such a layer would form, or last at a process's temperature, isn't tested here.", "the_layer_alone_in_rev-vdW-DF2": {"copies_by_their_bonds": {"O to 3 Ir": 8}}, "known_errors": ["Against 9 binding energies of H, O and small molecules on Ru, Rh and Ir, derived from measurements, the mean absolute error was 0.33 eV (29% of the mean size) in rev-vdW-DF2, 0.49 (43%) in r²SCAN+rVV10, 0.33 (29%) in optB88-vdW and 0.29 (25%) in RPBE. In rev-vdW-DF2, all of them were too strong. RPBE's error is mostly that of NH₃ and two alkanes, which it binds too weakly or not at all. In rev-vdW-DF2, 7 differences between them of over 0.2 eV (0.61 on average) were 25% off, and 100% had the right sign. So rev-vdW-DF2 missed our pass mark (0.2 eV and 25%, with differences under 50% off and 85% right in sign). Trends between faces are barely tested. No measured case had a halogen, a precursor or a large ligand, or was on Mo or a compound.", "That check is of clean faces. Among spectators only two values were checked, water's binding among O on Ru and CO's barrier to burning among O on Rh (with 0.44 of a layer, against the measured 0.5), and the mean absolute error was 0.18 eV (20% of the mean size) in rev-vdW-DF2, 0.33 (37%) in r²SCAN+rVV10, 0.18 (21%) in optB88-vdW and 0.27 (30%) in RPBE. These are too few for a pass.", "A lower arrangement may exist. A fragment that is no step's reactant has seldom had such a start.", "Of 161 random states and tops on covered faces, a search twice as long from another seed found one lower by over 0.1 eV for 29 (18%), by 1.12 eV at most, and only a higher one for 25. It found one for 1 of the 2 that had none.", "In 14 random cases with no spin in the narrower cells, VASP's r²SCAN+rVV10 gave the saddles' heights over their two ends within 0.008 eV of this program's on average (1.0% of their mean size), and 0.04 eV at worst."], "search": "The learned potential PET-MAD relaxed 72 starts, and then 32 changes to the lowest. Some were set aside, as a spectator rose out of contact with the slab (5 starts); it bonded to a spectator (2 starts). Another learned potential relaxed the lowest again. DFT relaxed 4 of the proposed structures.", "reaction": "2 CH4(g) → CHC* + 3.5 H2(g)", "its_energy_eV": {"covered": {"rev-vdW-DF2": 3.76, "r²SCAN+rVV10": 3.88, "optB88-vdW": 3.9, "RPBE": 4.54, "range": "0.78 eV, 19% of their mean size (0.14 eV without RPBE)", "signs": "agree"}, "clean": {"rev-vdW-DF2": 2.51, "r²SCAN+rVV10": 2.61, "optB88-vdW": 2.62, "RPBE": 3.21}}, "rise_from_the_clean_face_eV": {"rev-vdW-DF2": 1.26, "r²SCAN+rVV10": 1.27, "optB88-vdW": 1.28, "RPBE": 1.33, "range": "0.07 eV, 5% of their mean size (0.02 eV without RPBE)", "signs": "agree"}, "in_rev-vdW-DF2": {"bonded": "C to 3 Ir; C to 2 Ir", "bonded_on_the_clean_face": "C to 3 Ir; C to 2 Ir", "bonds_to_the_slab_Å": {"C1–Ir(s)": [1.9, 2.28, 2.28], "C2–Ir(s)": [2.19, 2.19]}, "own_bonds_Å": {"C1–C2": 1.34, "C2–H3": 1.09}, "bader_charge_e": -0.34, "bader_charges_e": {"C1": -0.28, "C2": -0.22, "H3": 0.17}, "work_function_eV": {"the_layer_alone": 6.22, "with_it": 5.88}, "wavenumbers_cm-1": "196 223 251 406 546 709 893 1442 3152", "to_the_nearest_spectators_Å": ["C2–O(l) 3.28", "C2–O(l) 3.28", "C1–O(l) 3.85"], "structure_Å": "C1 0.00 0.00 1.38; C2 -1.13 0.66 1.68; H3 -1.69 0.98 2.55; Ir(s) -1.68 -0.58 -0.04; Ir(s) 1.09 -0.63 -0.04; Ir(s) -0.34 1.74 -0.04; O(l) -4.37 0.95 1.25; O(l) -3.01 3.31 1.25; O(l) 1.01 -3.71 1.26"}, "run_times": ["a search for a fragment's layers with the learned potential PET-MAD (114 atoms): 1,346 s on 16 vCPUs (AMD EPYC).", "anneals by molecular dynamics, and relaxations with a learned potential, and not DFT (104 atoms): 141 s on one shared H100.", "relaxations with a learned potential, and not DFT, 2 runs (104 to 107 atoms): 1 s each on one shared H100.", "rev-vdW-DF2 relaxation of a slab in our DFT code, 8 runs (104 to 107 atoms): 69 to 182 s each on 16 vCPUs (AMD EPYC, Intel Xeon).", "rev-vdW-DF2 single point on a slab in our DFT code, with a search for lower electronic states, 3 runs (104 to 107 atoms): 40 to 1,370 s each on 16 vCPUs (AMD EPYC, Intel Xeon).", "a search for a fragment's poses with the learned potential PET-MAD (99 atoms): 126 s on 16 vCPUs (AMD EPYC).", "a search for a fragment's poses among spectators with the learned potential PET-MAD (107 atoms): 352 s on 16 vCPUs (Intel Xeon).", "r²SCAN+rVV10 single point on a slab in our DFT code, with a search for lower electronic states, 2 runs (104 to 107 atoms): 213 to 286 s each on 16 vCPUs (AMD EPYC).", "optB88-vdW single point on a slab in our DFT code, with a search for lower electronic states, 2 runs (104 to 107 atoms): 60 to 81 s each on 16 vCPUs (AMD EPYC).", "RPBE single point on a slab in our DFT code, with a search for lower electronic states, 2 runs (104 to 107 atoms): 47 to 237 s each on 16 vCPUs (AMD EPYC, Intel Xeon).", "rev-vdW-DF2 force constants of an adsorbate by finite differences in our DFT code (107 atoms): 542 s on 16 vCPUs (AMD EPYC)."]}